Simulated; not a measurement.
{"formula": "LiGdAuIn", "space_group": "F-43m", "property": "band gap", "method": {"name": "HSE06, without phonons or spin–orbit coupling, but for the values that name the coupling", "program": "dft", "known_error": "In our tests on 27 semiconductors to which it gave under 1 eV, HSE06 missed the measured gap by 0.2 eV on average."}, "notes": ["Whether the gap is direct is judged in the zone of the magnetic cell, which is 4 times as large as the crystal's primitive cell and folds its bands.", "That is with the moments along c, and is only an estimate, since a magnet's band edges may be other states in the two methods.", "The remaining notes are on the crystal's structure and ground state.", "r²SCAN can choose the wrong magnetic order, or give one to a crystal that really has none."], "values": {"band_gap_eV": 0.2, "gap_type": "indirect", "least_direct_gap_eV": 0.43, "band_gap_with_spin_orbit_eV": 0.23}, "structure": {"cell": {"a": 6.872}, "sites": [["Li", "4a", 0, 0, 0], ["Gd", "4c", 0.25, 0.25, 0.25], ["Au", "4b", 0.5, 0.5, 0.5], ["In", "4d", 0.75, 0.75, 0.75]], "relaxed_in": "r²SCAN", "starting_structure": "a calculated one from the Open Quantum Materials Database"}, "ground_state": {"method": "r²SCAN", "program": "dft", "energy_above_hull_meV_per_atom": 0, "band_gap_eV": 0.16, "band_gap_with_spin_orbit_eV": 0.19, "magnetic_order": "antiferromagnetic"}, "notes_on_the_results": {"notes": ["The gap with spin–orbit coupling is HSE06's, plus the 0.03 eV that the coupling adds to the gap in r²SCAN on this structure.", "The coupling changes the ground state's gap by at most a third, and on average narrows its direct gaps by under a third of the least one, so the bands are taken not to be inverted by it."]}, "run_times": {"this_property": ["HSE06 single point with band energies, 3 runs (16 atoms, 3×3×3 k-mesh, spin-polarised): from 52 s (bands at 8 k-points) to 3.0 min (bands at 3 k-points) on 16 vCPUs, summing to 6.0 min.", "PBEsol+U single point, 2 runs (16 atoms, 16 k-points, spin-polarised): 21 to 23 s each on 4 vCPUs (Intel Xeon).", "PBEsol+U search for the lowest filling of the orbitals (16 atoms, 16 k-points, spin-polarised, light settings): 90 s on 4 vCPUs (Intel Xeon).", "Together these used 1.8 vCPU-hours."]}}